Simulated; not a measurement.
{"step": "SiH4* → SiH3* + H*", "covered_by": "Si*, 21 in the cell, or 13.7 a nm²", "face": "NbSi₂(10-12)", "about": "Part of a network of reactions for the thermal atomic layer deposition of NbSi2 on itself. The slab was cut from the crystal at rev-vdW-DF2's lattice (a = 4.810, c = 6.607 Å), and is 7.6 Å thick, with its lowest 52% of atoms held and Si outermost. In rev-vdW-DF2 it had the lowest surface energy, by only 1 to 3%, of 24 endings of 6 low-index faces that aren't polar, each in its smallest cell, at chemical potentials midway between those of the film's equilibria with its two neighbouring solids. In rev-vdW-DF2's tests of this slab with Cl, CO and an adatom, a finer k-mesh than the energies' moved an energy of adsorption by up to 0.006 eV (0.5%), a wider cell (where the site was the same) by 0.01 eV (1.0%), and more held layers by 0.03 eV (2.5%), where the percentages are of those energies' mean size.", "method": "Plane-wave PAW DFT in our DFT code. rev-vdW-DF2 made the structures and vibrations, from starts that learned potentials proposed, and r²SCAN+rVV10, optB88-vdW and RPBE are single points on those structures. optB88-vdW is close kin to rev-vdW-DF2, so their agreement shows little. RPBE has no dispersion, so it binds large fragments too weakly, to the slab and to each other. A star marks what is adsorbed. Energies are electronic, with no zero-point energy unless they say so. PET-MAD ran with D3 dispersion. The slab is Nb27Si60, with its lowest 45 atoms held, in a cell of 1.53 nm² by 27.5 Å, with a dipole correction. Its k-mesh is 2×2 shifted for structures and 3×3 shifted for energies, which are extrapolated from a Gaussian smearing of 0.2 eV. Each energy had a search for lower electronic states. rev-vdW-DF2's also tested for a magnet, and the other methods have spin only where it found one. In a bond or a structure the slab's atoms are marked (s) and the layer's (l), and z is from the slab's highest atom under the layer alone. Atoms count as bonded within 1.22 times the sum of their covalent radii plus 0.1 Å, and hollows of different stacking aren't told apart. Wavenumbers are with the slab held still, so by the reduced mass the stretch of a bond to one of its atoms is too low, by up to about half where that atom is much the lighter. The layer is held still too, so the stretch of a heavy atom's bond to one of its light atoms can be several times too low. The layer serves as the surface. Its atoms stay near their places in the lowest arrangement found in which all touch the slab, and none of the slab's moves by over about 1.8 Å. Each energy is taken against that layer alone. Whatever the equation names is added to the whole layer. Whether such a layer would form, or last at a process's temperature, isn't tested here. Each reactant and product is at its lowest found, in a cell of its own with the whole layer. But SiH4* was sought by landing the free molecule, so a lower form may lie behind a barrier. A path may pass through such a form, and the values still count from the given one.", "the_layer_alone_in_rev-vdW-DF2": {"copies_by_their_bonds": {"Si to 1 Nb and 1 Si": 9, "Si to 1 Si": 4, "Si to 2 Nb and 2 Si": 2, "Si to 1 Nb and 3 Si": 2, "Si to 1 Nb and 2 Si": 2, "Si to 2 Nb and 1 Si": 1, "Si to 2 Si": 1}, "contacts_of_bonding_length_between_copies": {"Si–Si": 29}}, "search": "The learned potential PET-MAD began 18 scans and 40 guesses with the bonds half made, and refined the lowest. DFT tried 3 of its lowest paths, and a lower one may exist. Moves between sites are taken to be faster than the step.", "known_errors": ["Against 15 barriers of small molecules on Ru, Rh, Ir and NiAl, derived from measurements (three are those of functionals that match molecular beams, one of them RPBE), the mean absolute error was 0.41 eV (46% of the mean size) in rev-vdW-DF2, 0.50 (55%) in r²SCAN+rVV10, 0.35 (39%) in optB88-vdW and 0.16 (18%) in RPBE. On average rev-vdW-DF2 put the 7 from the gas 0.56 eV (77%) too low, the 5 splittings on the surface 0.29 eV (31%) too low and the 3 recombinations 0.28 eV (22%) too high. In rev-vdW-DF2, 29 differences between them of over 0.2 eV (0.87 on average) were 58% off, and 86% had the right sign. So rev-vdW-DF2 missed our pass mark (0.2 eV and 25%, with differences under 50% off and 85% right in sign). RPBE met it. Trends between faces are barely tested. No measured case had a halogen, a precursor or a large ligand, or was on Mo or a silicide.", "That check is of clean faces. Among spectators only two values were checked, water's binding among O on Ru and CO's barrier to burning among O on Rh (with 0.44 of a layer, against the measured 0.5), and the mean absolute error was 0.18 eV (20% of the mean size) in rev-vdW-DF2, 0.33 (37%) in r²SCAN+rVV10, 0.18 (21%) in optB88-vdW and 0.27 (30%) in RPBE. These are too few for a pass.", "A lower arrangement may exist. A fragment that is no step's reactant has seldom had such a start.", "Of 161 random states and tops on covered faces, a search twice as long from another seed found one lower by over 0.1 eV for 29 (18%), by 1.12 eV at most, and only a higher one for 25. It found one for 1 of the 2 that had none.", "In 14 random cases with no spin in the narrower cells, VASP's r²SCAN+rVV10 gave the saddles' heights over their two ends within 0.008 eV of this program's on average (1.0% of their mean size), and 0.04 eV at worst."], "outcome": "The top is a saddle that was converged on DFT's forces, with a negative curvature along its mode. DFT relaxations from its two sides gave the structures before and after it. Those could stop at 0.05 eV/Å, so either may be a shelf and no true minimum.", "top_above_the_reactants_eV": {"covered": {"rev-vdW-DF2": 0.61, "r²SCAN+rVV10": 0.56, "optB88-vdW": 0.76, "RPBE": 0.8, "range": "0.24 eV, 35% of their mean size (0.20 eV without RPBE)"}, "clean": {"rev-vdW-DF2": 0.03, "r²SCAN+rVV10": 0.04, "optB88-vdW": 0.05, "RPBE": 0.04}}, "top_above_the_free_molecule_eV": {"covered": {"rev-vdW-DF2": 0.32, "r²SCAN+rVV10": 0.29, "optB88-vdW": 0.41, "RPBE": 0.94, "range": "0.65 eV, 133% of their mean size (0.12 eV without RPBE)", "signs": "agree"}, "clean": {"rev-vdW-DF2": -0.82, "r²SCAN+rVV10": -0.87, "optB88-vdW": -0.64, "RPBE": -0.18}}, "top_above_the_products_eV": {"covered": {"rev-vdW-DF2": 1.42, "r²SCAN+rVV10": 1.59, "optB88-vdW": 1.64, "RPBE": 1.65, "range": "0.23 eV, 15% of their mean size (0.22 eV without RPBE)"}, "clean": {"rev-vdW-DF2": 0.54, "r²SCAN+rVV10": 0.65, "optB88-vdW": 0.64, "RPBE": 0.54}}, "reaction_energy_eV": {"covered": {"rev-vdW-DF2": -0.81, "r²SCAN+rVV10": -1.04, "optB88-vdW": -0.88, "RPBE": -0.85, "range": "0.23 eV, 26% of their mean size (0.23 eV without RPBE)", "signs": "agree"}, "clean": {"rev-vdW-DF2": -0.51, "r²SCAN+rVV10": -0.61, "optB88-vdW": -0.59, "RPBE": -0.5}}, "rise_of_the_top_from_the_clean_face_eV": {"rev-vdW-DF2": 1.14, "r²SCAN+rVV10": 1.16, "optB88-vdW": 1.05, "RPBE": 1.12, "range": "0.11 eV, 10% of their mean size (0.11 eV without RPBE)", "signs": "agree"}, "rates": {"about": "By transition-state theory, at kT/h over the highest in free energy of the top and the two sides, with no tunnelling, diffusion or count of equivalent paths. Where two fragments meet, a constant is per site, and is to be multiplied by both coverages. The adsorbate's atoms vibrate harmonically on a rigid slab, with imaginary modes and those under 50 cm⁻¹ raised to that, which understates the entropy of what is loosely bound. They leave out the layer's own vibrations and the entropy of its arrangements.", "°C": [200, 300, 400], "forward": {"rev-vdW-DF2_zero_point_change_to_the_top_eV": -0.06, "rev-vdW-DF2_prefactor_over_the_top_at_300_°C_per_s": "1.1e+11", "log10_rate_constant_per_s": {"rev-vdW-DF2": [5.2, 6.2, 6.9], "r²SCAN+rVV10": [5.8, 6.7, 7.3], "optB88-vdW": [3.6, 4.9, 5.8], "RPBE": [3.2, 4.6, 5.5], "range": [2.6, 2.1, 1.8], "range_without_RPBE": [2.2, 1.8, 1.5]}}, "backward": {"rev-vdW-DF2_zero_point_change_to_the_top_eV": -0.06, "rev-vdW-DF2_prefactor_over_the_top_at_300_°C_per_s": "2.5e+12", "log10_rate_constant_per_s": {"rev-vdW-DF2": [-2.1, 0.5, 2.3], "r²SCAN+rVV10": [-3.9, -1.1, 1.0], "optB88-vdW": [-4.5, -1.5, 0.6], "RPBE": [-4.5, -1.6, 0.5], "range": [2.4, 2.1, 1.8], "range_without_RPBE": [2.4, 2.0, 1.7]}}, "from_the_gas": {"about": "Of an ideal gas that is trapped at every collision, and then either leaves or takes this step, on 15 sites a nm².", "collisions_per_site_and_s_at_10_Pa": [14000.0, 13000.0, 12000.0], "log10_chance_per_collision": {"rev-vdW-DF2": [-5.7, -5.0, -4.5], "r²SCAN+rVV10": [-5.3, -4.7, -4.3], "optB88-vdW": [-6.7, -5.9, -5.2], "RPBE": [-12.3, -10.5, -9.2], "range": [7.0, 5.8, 4.9], "range_without_RPBE": [1.4, 1.2, 0.9]}}}, "in_rev-vdW-DF2": {"apart": {"SiH4*": "no bond to the slab", "H*": "H to 1 Si", "SiH3*": "Si to 1 Si"}, "along_the_path": {"before": {"eV_against_the_top_on_the_structures_mesh": -0.62, "parting_Si1–H3_Å": 1.49, "bonded": "no bond to the slab"}, "top": {"eV_against_the_top_on_the_structures_mesh": 0.0, "parting_Si1–H3_Å": 1.68, "bonded": "Si to 1 Si; H to 1 Si"}, "after": {"eV_against_the_top_on_the_structures_mesh": -0.71, "parting_Si1–H3_Å": 2.4, "bonded": "Si to 1 Si; H to 1 Si"}}, "at_the_top": {"bonds_to_the_slab_Å": {"Si1–Si(l)": [2.82], "H3–Si(l)": [1.67]}, "own_bonds_Å": {"Si1–H2": 1.5, "Si1–H3": 1.68, "Si1–H4": 1.5, "Si1–H5": 1.5}, "bader_charge_e": -0.27, "bader_charges_e": {"Si1": 2.29, "H2": -0.65, "H3": -0.63, "H4": -0.63, "H5": -0.64}, "work_function_eV": {"the_layer_alone": 4.68, "with_it": 4.65}, "wavenumbers_cm-1": "284i 87 122 172 224 404 574 730 790 871 948 1437 2080 2089 2136", "structure_Å": "Si1 0.00 0.00 3.22; H2 -1.19 0.84 3.57; H3 0.24 -1.39 2.30; H4 0.20 -0.89 4.42; H5 1.25 0.80 3.03; Si(l) -0.61 0.46 0.50; Si(l) 0.30 -2.40 0.97"}}, "notes": ["SiH4* is bound differently on the clean face (Si to 2 Nb and 1 Si; H to 1 Nb (×2)), so the two faces' values are of unlike states.", "SiH4* is taken as it lands from the gas, with no full bond from its Si to the slab. A form with one may be much lower, and may be the one in which it lands on another face.", "The two faces' tops are bound in unlike ways, so their difference includes a change of path.", "In RPBE the reactant lies above the free molecule at this structure, so barriers and rates from that state mean little there."], "doubts": ["Some of these results are doubtful; see the notes after them."], "notes_on_the_results": {"doubts": ["In rev-vdW-DF2 1 of 2 starts of SiH4* on the clean face didn't stay as they were. The lowest of those became SiH3* + H*, 0.02 eV below the given state, which may be short-lived."]}, "run_times": ["a search for a fragment's layers with the learned potential PET-MAD (120 atoms): 4,608 s on 16 vCPUs (AMD EPYC).", "anneals by molecular dynamics, and relaxations with a learned potential, and not DFT (108 atoms): 109 s on one shared H100.", "relaxations with a learned potential, and not DFT (108 atoms): 1 s on one shared H100.", "rev-vdW-DF2 relaxation of a slab in our DFT code, 5 runs (108 atoms): 69 to 268 s each on 16 vCPUs (AMD EPYC, Intel Xeon).", "rev-vdW-DF2 single point on a slab in our DFT code, with a search for lower electronic states, 4 runs (108 to 113 atoms): 25 to 226 s each on 16 vCPUs (AMD EPYC).", "a search for a fragment's poses with the learned potential PET-MAD (113 atoms): 215 s on 16 vCPUs (AMD EPYC).", "a search for a step's saddles with the learned potential PET-MAD (113 atoms): 2,320 s on 16 vCPUs (AMD EPYC).", "rev-vdW-DF2 search for a saddle and its ends in our DFT code, with the learned potential PET-MAD choosing the steps (113 atoms): 1,247 s on 16 vCPUs (AMD EPYC).", "r²SCAN+rVV10 single point on a slab in our DFT code, with a search for lower electronic states, 2 runs (108 to 113 atoms): 148 to 526 s each on 16 vCPUs (AMD EPYC, Intel Xeon).", "optB88-vdW single point on a slab in our DFT code, with a search for lower electronic states, 2 runs (108 to 113 atoms): 53 to 140 s each on 16 vCPUs (AMD EPYC, Intel Xeon).", "RPBE single point on a slab in our DFT code, with a search for lower electronic states, 2 runs (108 to 113 atoms): 109 to 132 s each on 16 vCPUs (Intel Xeon).", "rev-vdW-DF2 force constants of an adsorbate by finite differences in our DFT code (113 atoms): 692 s on 16 vCPUs (Intel Xeon)."]}